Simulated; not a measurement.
{"material": "amorphous Hf₄₉Sc₃₅La₁₆ oxide", "nominal_atomic_percent": {"Hf": 17.85, "La": 5.83, "O": 63.57, "Sc": 12.75}, "how_its_cells_were_made": "The learned potential PET-MAD-S 1.6 cooled 6 melts of about 100 atoms (starting temperature 4200 to 4500 K) at 92 to 98 K/ps, with its pressure corrected to DFT's, to 45% of their starting temperature, and then to 300 K in a few ps. VASP, in r²SCAN+rVV10 without spin, then relaxed each glass's atoms and volume at 0 K. Springs kept the hot anions from pairing. So fast a quench leaves more disorder than a real glass has, and the composition may really crystallise or unmix.", "cell": "Number 5 of 6. One cell's values scatter about the glass's.", "atoms_in_the_cell": {"Hf": 17, "La": 6, "O": 61, "Sc": 12}, "structure": {"method": "A learned potential's quench, last relaxed in r²SCAN+rVV10 by our DFT code.", "cubic_cell_side_angstrom": 10.756, "positions_angstrom": {"Hf": [[2.74, 7.44, 8.01], [6.75, 7.38, 3.96], [9.17, 0.2, 0.06], [1.22, 10.37, 2.38], [6.63, 1.94, 0.35], [5.04, 10.71, 3.22], [6.9, 0.81, 8.14], [3.14, 9.75, 10.68], [1.68, 2.87, 7.27], [0.87, 2.78, 4.11], [8.7, 0.1, 3.62], [9.82, 3.09, 9.36], [9.04, 5.16, 4.12], [3.9, 1.33, 8.92], [7.24, 5.45, 6.95], [6.34, 4.84, 1.82], [8.4, 5.81, 10.15]], "La": [[6.28, 8.38, 9.75], [3.8, 5.22, 5.02], [3.42, 2.77, 1.79], [10.47, 5.9, 7.07], [6.28, 2.82, 4.78], [0.52, 10.23, 7.4]], "O": [[2.38, 0.98, 7.68], [4.13, 1.62, 3.96], [2.27, 4.11, 3.64], [10.3, 1.92, 0.23], [10.48, 4.2, 2.95], [2.02, 8.92, 9.2], [3.26, 3.16, 6.08], [5.74, 2.11, 9.27], [5.32, 1.1, 1.55], [2.36, 8.91, 6.52], [1.15, 9.84, 0.53], [3.16, 3.23, 8.86], [9.75, 10.05, 1.91], [9.01, 7.55, 0.2], [7.56, 1.85, 6.67], [8.31, 1.69, 9.44], [1.3, 1.33, 5.48], [4.68, 7.77, 7.82], [8.17, 1.33, 1.68], [9.23, 10.7, 5.66], [5.24, 3.69, 0.48], [0.26, 3.75, 5.85], [5.72, 8.83, 2.9], [3.18, 5.9, 9.29], [7.09, 9.66, 7.65], [7.17, 10.59, 10.42], [6.42, 8.36, 5.62], [8.65, 4.5, 8.43], [6.82, 0.6, 3.98], [4.21, 10.02, 4.97], [0.55, 9.18, 3.77], [9.94, 9.82, 9.39], [6.52, 6.04, 0.03], [5.09, 3.9, 3.11], [7.75, 3.88, 3.07], [6.17, 5.62, 5.13], [2.25, 4.75, 1.06], [8.4, 8.81, 3.91], [9.65, 1.93, 3.96], [8.37, 4.07, 5.74], [5.6, 4.68, 7.64], [7.8, 6.84, 8.39], [10.11, 4.67, 10.74], [7.81, 3.75, 0.48], [1.37, 1.56, 2.58], [2.68, 6.96, 3.63], [3.06, 1.03, 10.69], [8.45, 6.64, 5.58], [5.03, 0.79, 7.06], [2.02, 6.28, 6.44], [10.65, 6.54, 4.01], [8.17, 6.4, 2.74], [0.63, 7.2, 1.36], [0.71, 4.12, 8.57], [10.42, 8.22, 6.47], [10.5, 1.88, 7.78], [3.22, 9.87, 2.2], [4.59, 10.14, 9.26], [5.37, 6.39, 2.71], [0.59, 6.8, 9.02], [4.24, 8.13, 0.37]], "Sc": [[1.4, 5.25, 10.13], [3.37, 0.97, 5.68], [1.36, 7.88, 5.06], [9.41, 2.11, 6.07], [5.1, 9.37, 6.68], [8.43, 8.78, 6.11], [9.79, 7.87, 2.53], [4.05, 7.82, 2.3], [9.3, 3.05, 1.72], [0.16, 8.25, 10.34], [1.31, 5.68, 2.59], [4.63, 4.52, 9.36]]}}, "density": {"method": "The volume that VASP's r²SCAN+rVV10 gave after the learned potential's quench.", "known_error": "It was 4% from the measured density (root mean square) in 45 oxide glasses and dense films.", "g_per_cm3": 7.18}, "thermal_conductivity": {"method": "Calculated by the harmonic theory of Allen and Feldman, in r²SCAN+rVV10 without spin, by our plane-wave PAW DFT code. That relaxed the cell's atoms again at its volume, to 0.003 eV/Å, and found its force constants by perturbation theory, at 500 eV and Γ. They were interpolated to 4×4×4 wavevectors, with the long-ranged forces of the Born charges. A mode's diffusivity sums its couplings to the others by the heat flux, and we gave that sum's delta function a Gaussian's standard deviation of 1.2 meV, which is four spacings of the lower half of the modes. The modes have Bose–Einstein statistics, and the structure is frozen at every temperature. Anharmonicity, the long free paths of sound waves, any electrons' heat and a film's interfaces are left out.", "known_error": "It usually reads low, and it failed its check on films. For about 55 bulk oxide glasses at room temperature, it gave a median 0.8 of the measured value, and 0.65 to 1.1 for eight in ten. About a quarter of those were measured as diffusivities, which we multiplied by our own heat capacities. For 19 oxide and nitride films the median was 0.8 too, but that range was 0.5 to 1.6, and it predicted the changes between one laboratory's films no better than assuming none. In–Zn and In–Ga–Zn oxides read 0.45 to 0.75, and no oxide of Hf or Zr could be checked. Other temperatures are nearly unchecked, and the cold values can be much lower still, as Si₃N₄'s was at 100 K.", "at_300_k_w_per_m_k": 0.818, "along_x_y_and_z_at_300_k_w_per_m_k": [0.817, 0.822, 0.816], "by_temperature_w_per_m_k": {"100 K": 0.401, "150 K": 0.56, "200 K": 0.678, "250 K": 0.761, "300 K": 0.818, "400 K": 0.889, "500 K": 0.927, "600 K": 0.95}}, "dielectric_response": {"method": "Perturbation theory in r²SCAN+rVV10 by our DFT code, on a shifted 2×2×2 mesh, with the ions' part from the harmonic modes at Γ. One soft mode can dominate that part in a cell.", "known_error": "These weren't themselves checked against measurements. In 356 oxide cells both constants were a median 2% above those of a method in VASP, whose static constant erred by about 25% against measured oxides. That one was 1.6 to 1.8 times too high for five of nine films with much La or Zr, and only 0.4 to 0.6 of the four highest measured constants, those of Nb₂O₅, SrTa₂O₆, LaLuO₃ and a bismuth borate.", "electronic_dielectric_constant": 4.32, "static_dielectric_constant": 20.3, "mean_born_charges_e": {"Hf": 4.77, "La": 4.29, "O": -2.49, "Sc": 3.76}}, "run_times": ["r²SCAN+rVV10 relaxation, perturbation theory with a field and Allen–Feldman sums in our DFT code (96 atoms): 660 s on 16 vCPUs (AMD EPYC)."]}